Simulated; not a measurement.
{"material": "amorphous La₆₀Hf₄₀ oxide", "nominal_atomic_percent": {"Hf": 14.81, "La": 22.22, "O": 62.96}, "how_its_cells_were_made": "The learned potential PET-MAD-S 1.6 cooled 6 melts of about 99 atoms (starting temperature 4400 to 4500 K) at 97 to 300 K/ps, with its pressure corrected to DFT's, to 45% of their starting temperature, and then to 300 K in a few ps. VASP, in r²SCAN+rVV10 without spin, then relaxed each glass's atoms and volume at 0 K. Springs kept the hot anions from pairing. So fast a quench leaves more disorder than a real glass has, and the composition may really crystallise or unmix.", "cell": "Number 1 of 6. One cell's values scatter about the glass's.", "atoms_in_the_cell": {"Hf": 15, "La": 22, "O": 63}, "structure": {"method": "A learned potential's quench, last relaxed in r²SCAN+rVV10 by our DFT code.", "cubic_cell_side_angstrom": 11.592, "positions_angstrom": {"Hf": [[7.71, 1.38, 0.64], [1.16, 5.96, 3.62], [10.84, 7.27, 0.02], [11.1, 0.45, 4.55], [8.13, 2.64, 5.35], [1.96, 10.48, 5.83], [3.76, 5.34, 1.88], [4.51, 10.46, 8.52], [10.82, 1.93, 10.15], [6.86, 3.8, 2.73], [6.76, 7.3, 1.28], [4.9, 2.73, 11.08], [11.03, 11.29, 0.8], [9.2, 6.59, 8.21], [5.0, 9.13, 4.1]], "La": [[10.97, 3.75, 7.07], [10.66, 10.93, 7.87], [4.68, 7.51, 10.33], [3.26, 3.8, 5.12], [8.22, 4.73, 10.96], [7.61, 1.46, 8.58], [4.9, 10.88, 0.48], [6.77, 6.42, 5.36], [3.34, 7.31, 6.74], [1.91, 9.13, 2.37], [5.31, 0.81, 5.42], [8.1, 9.35, 10.52], [2.47, 1.17, 2.42], [5.44, 4.38, 7.99], [7.67, 9.92, 6.5], [10.73, 3.19, 2.42], [8.17, 10.15, 2.66], [1.67, 9.63, 10.32], [9.43, 6.39, 3.06], [10.82, 8.15, 5.66], [2.54, 1.74, 8.01], [2.07, 4.86, 10.04]], "O": [[6.48, 2.45, 4.2], [10.37, 6.07, 6.7], [1.09, 10.75, 4.04], [3.34, 11.45, 9.7], [5.78, 9.58, 9.85], [9.5, 8.57, 7.6], [7.32, 6.41, 7.67], [8.92, 2.36, 10.73], [6.97, 6.98, 10.88], [4.47, 2.58, 6.82], [10.1, 1.67, 8.26], [3.69, 5.95, 8.81], [3.95, 1.47, 0.68], [6.75, 0.22, 1.89], [11.28, 1.73, 0.57], [5.48, 8.41, 6.01], [5.07, 4.68, 3.18], [8.08, 4.58, 4.25], [0.92, 9.31, 7.0], [2.59, 6.88, 2.42], [7.67, 3.44, 7.05], [8.89, 7.98, 1.37], [8.5, 10.87, 8.72], [9.59, 7.39, 10.13], [11.29, 9.22, 0.35], [6.65, 9.29, 0.91], [6.01, 11.37, 7.58], [6.38, 3.14, 0.87], [11.08, 4.95, 3.88], [3.39, 8.8, 8.62], [1.43, 11.05, 1.05], [10.3, 11.36, 2.71], [0.97, 6.98, 10.67], [3.74, 3.09, 9.45], [3.46, 11.28, 6.84], [10.09, 2.24, 5.07], [9.68, 4.81, 9.09], [0.67, 3.07, 9.43], [4.71, 5.54, 6.03], [9.96, 10.58, 5.55], [6.27, 1.05, 10.76], [8.95, 11.25, 0.33], [6.46, 10.41, 4.42], [4.01, 10.3, 2.72], [0.54, 1.8, 3.44], [6.44, 3.68, 9.9], [4.88, 6.71, 0.93], [0.04, 7.64, 3.33], [3.05, 8.97, 4.89], [6.08, 7.71, 3.27], [8.63, 7.99, 4.71], [0.68, 0.46, 6.35], [11.41, 11.56, 10.15], [7.78, 0.85, 6.09], [1.81, 6.12, 5.4], [2.2, 4.31, 2.88], [1.61, 3.5, 6.82], [3.27, 9.02, 0.05], [7.6, 5.49, 1.73], [10.52, 5.51, 0.96], [8.52, 2.59, 2.12], [3.43, 1.6, 4.39], [3.6, 4.33, 0.18]]}}, "density": {"method": "The volume that VASP's r²SCAN+rVV10 gave after the learned potential's quench.", "known_error": "It was 4% from the measured density (root mean square) in 45 oxide glasses and dense films.", "g_per_cm3": 7.19}, "thermal_conductivity": {"method": "Calculated by the harmonic theory of Allen and Feldman, in r²SCAN+rVV10 without spin, by our plane-wave PAW DFT code. That relaxed the cell's atoms again at its volume, to 0.003 eV/Å, and found its force constants by perturbation theory, at 500 eV and Γ. They were interpolated to 4×4×4 wavevectors, with the long-ranged forces of the Born charges. A mode's diffusivity sums its couplings to the others by the heat flux, and we gave that sum's delta function a Gaussian's standard deviation of 0.88 meV, which is four spacings of the lower half of the modes. The modes have Bose–Einstein statistics, and the structure is frozen at every temperature. Anharmonicity, the long free paths of sound waves, any electrons' heat and a film's interfaces are left out.", "known_error": "It usually reads low, and it failed its check on films. For about 55 bulk oxide glasses at room temperature, it gave a median 0.8 of the measured value, and 0.65 to 1.1 for eight in ten. About a quarter of those were measured as diffusivities, which we multiplied by our own heat capacities. For 19 oxide and nitride films the median was 0.8 too, but that range was 0.5 to 1.6, and it predicted the changes between one laboratory's films no better than assuming none. In–Zn and In–Ga–Zn oxides read 0.45 to 0.75, and no oxide of Hf or Zr could be checked. Other temperatures are nearly unchecked, and the cold values can be much lower still, as Si₃N₄'s was at 100 K.", "at_300_k_w_per_m_k": 0.735, "along_x_y_and_z_at_300_k_w_per_m_k": [0.737, 0.732, 0.735], "by_temperature_w_per_m_k": {"100 K": 0.423, "150 K": 0.551, "200 K": 0.638, "250 K": 0.695, "300 K": 0.735, "400 K": 0.781, "500 K": 0.806, "600 K": 0.82}}, "dielectric_response": {"method": "Perturbation theory in r²SCAN+rVV10 by our DFT code, on a shifted 2×2×2 mesh, with the ions' part from the harmonic modes at Γ. One soft mode can dominate that part in a cell.", "known_error": "These weren't themselves checked against measurements. In 356 oxide cells both constants were a median 2% above those of a method in VASP, whose static constant erred by about 25% against measured oxides. That one was 1.6 to 1.8 times too high for five of nine films with much La or Zr, and only 0.4 to 0.6 of the four highest measured constants, those of Nb₂O₅, SrTa₂O₆, LaLuO₃ and a bismuth borate.", "electronic_dielectric_constant": 4.13, "static_dielectric_constant": 21.7, "mean_born_charges_e": {"Hf": 4.6, "La": 4.13, "O": -2.54}}, "notes_on_the_results": {"remarks": ["2 of the 6 melts showed Bragg peaks at first, and ended amorphous only when cooled again, faster."]}, "run_times": ["r²SCAN+rVV10 relaxation, perturbation theory with a field and Allen–Feldman sums in our DFT code (100 atoms): 853 s on 16 vCPUs (AMD EPYC)."]}